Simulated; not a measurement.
{"material": "amorphous SiO₂/largely crystalline HfO₂ with an oxide layer of 75% Ac and 25% Sr", "family": "dipole layers between amorphous silica and largely crystalline hafnia", "design": {"dopant": "Ac", "codopant": "Sr", "share": 25}, "added_cations_1e14_per_cm2": {"Ac": 5.44, "Sr": 1.81}, "method": "Learned potentials made this structure. NEP89 quenched the two films, and PET-MAD relaxed them, and then, with every mass set to 25 u, melted the middle of the stack at 5000 K, held it at 3200 K for 4.5 ps, cooled it to 1400 K in 9 ps and then to 100 K, and relaxed it. r²SCAN at 500 eV (PAW, Γ point, dipole correction) then relaxed it for up to 12 steps, towards 0.12 eV/Å. Atoms tagged 0 stayed where the potentials put them, and those tagged 2 moved as one body. The undoped stacks' and crystalline oxides' values were calculated beforehand in the DFT code, with the same PAW files. A threshold shift is the vacuum step of a blank, which is the same stack with a layer of HfO₂, less this stack's.", "check_against_measurements": "This method missed its check: for six elements, differences between mean shifts were 0.32 V off, where 0.25 was allowed and predicting no change gives 0.44. That supports a large change's direction, and not its size. The other quantities are unchecked. No measured shift was compared for Ac. Measured with Sr alone, in other stacks: the most negative of five caps of unknown dose (Kirsch et al., Applied Physics Letters, 2008), whose shifts were 0.25 to 0.6 V in size (Sivasubramani et al., VLSI Symposium 2007).", "limits": "There is no silicon channel, gate metal or fixed charge, and the layer was put at the interface by hand. The potentials have no explicit long-range electrostatics. PET-MAD's energies favour large dipoles more than r²SCAN's do, so it probably exaggerates differences between layers. The slab's free faces can set its gap. The melt's height is fixed by an assumed volume for each oxide, which the added thickness mostly repeats.", "note": "This is one small glass. Its step scatters from glass to glass by 0.6 to 1.2 V, depending on the layer, so only the mean of many is a prediction. A state's shares are as the DFT code divides it among the atoms, and another division would give other shares.", "zero_of_the_shifts": "The blank only adds HfO₂ to HfO₂, which should shift nothing, yet its vacuum step lies 0.26 ± 0.05 V from that of the stack with no layer, for an unknown cause. So the zero of these shifts is unsure by about that much, and those from the blank were mostly more negative than the measured ones.", "threshold_shift_of_all_cells_V": {"mean": -0.721, "standard_error": 0.079, "cells": 128, "mean_from_the_stack_with_no_layer": -0.456}, "r2SCAN": {"vacuum_step_hafnia_less_silica_eV": -1.964, "slab_gap_eV": 3.236, "highest_filled_state_shares": {"O": 0.91, "Si": 0.09, "Hf": 0.0, "Ac": 0.0, "Sr": 0.0}, "lowest_empty_state_shares": {"O": 0.4, "Si": 0.0, "Hf": 0.6, "Ac": 0.0, "Sr": 0.0}, "threshold_shift_V": 0.536, "largest_force_left_eV_per_angstrom": 0.479, "dopants": {"Ac": {"effective_coordination_number": 5.77, "oxygen_bond_angstrom": 2.546, "share_of_its_oxygens_on_Si": 0.46, "share_of_its_oxygens_on_Hf": 0.54}, "Sr": {"effective_coordination_number": 5.63, "oxygen_bond_angstrom": 2.55, "share_of_its_oxygens_on_Si": 0.75, "share_of_its_oxygens_on_Hf": 0.17}}, "Si_O_Si_bridges": 41, "oxygens_on_one_Si": 13, "O_O_bonds": 0}, "structure_from_the_learned_potentials": {"cell_angstrom": [10.5, 10.5, 30.0], "elements": "O Si Si Si O O O Si O O O Si Si O Si O Si Si Si O Si O O Si O O O Si Si O O O O O Si O O Si O O Si O O O O Si O O Si O O O O Si O Si O O O Si Si O O Si O O O O O O O O O O O O O O O Hf O O O Hf O O O Hf O O Hf O Hf O O O O Hf O O O Hf O O Hf O O Hf Hf Hf O O O Hf O Hf O O O O O Hf Hf Hf Hf O O O Hf Hf O O Hf O O O Hf Hf Hf O Hf O O O Ac O O Ac Ac O Sr O Sr O O O O O Ac Ac Ac O O", "tags": "0011110000011011100100011010011000111010011111001101010011111000110111101221211111121212122121112112222112212112212122121212211112221222112122211111111111111111111", "positions_angstrom": [[3.377, 3.662, 6.067], [4.443, 4.417, 7.051], [7.235, 6.637, 9.188], [3.894, 10.479, 12.879], [6.648, 7.235, 12.474], [9.228, 6.235, 11.593], [4.053, 10.207, 8.515], [3.452, 9.07, 7.512], [10.32, 10.194, 5.88], [0.429, 7.787, 7.164], [9.6, 4.135, 7.378], [5.152, 7.859, 12.203], [4.748, 9.946, 10.032], [0.727, 4.237, 5.423], [5.445, 1.274, 15.182], [3.964, 0.212, 11.242], [9.621, 7.65, 10.8], [1.226, 7.245, 8.512], [0.24, 4.218, 8.497], [4.901, 4.414, 13.588], [5.361, 7.169, 6.995], [0.87, 9.965, 8.335], [9.397, 2.346, 5.39], [9.79, 8.078, 13.818], [0.621, 1.199, 10.316], [4.699, 8.564, 6.608], [7.664, 2.107, 9.806], [9.644, 3.925, 5.791], [10.428, 0.563, 9.01], [2.29, 4.943, 13.138], [9.079, 10.362, 9.647], [4.219, 6.012, 6.928], [7.773, 5.666, 8.023], [6.551, 6.678, 6.003], [1.014, 2.727, 10.746], [5.195, 2.498, 10.27], [10.453, 3.706, 9.982], [0.819, 9.331, 6.835], [4.3, 1.81, 16.192], [2.749, 7.837, 8.35], [1.814, 3.294, 6.27], [8.33, 7.732, 9.767], [2.412, 10.332, 13.446], [4.795, 9.109, 13.201], [7.708, 4.721, 12.932], [3.797, 5.149, 12.696], [6.019, 4.172, 6.658], [0.948, 5.666, 8.608], [7.908, 0.617, 10.461], [6.298, 0.152, 9.918], [9.992, 1.498, 7.757], [9.711, 8.592, 12.153], [1.41, 1.772, 5.859], [3.96, 3.563, 10.08], [2.364, 9.515, 6.384], [7.235, 5.285, 6.513], [4.047, 6.788, 12.665], [2.554, 2.867, 10.383], [0.492, 7.732, 9.939], [7.596, 5.961, 11.943], [6.189, 1.871, 9.088], [4.112, 3.984, 8.575], [5.928, 7.349, 8.523], [10.37, 1.303, 6.176], [6.915, 5.678, 10.476], [0.664, 2.862, 12.275], [1.483, 3.366, 7.868], [8.122, 0.743, 12.018], [5.0, 8.463, 10.681], [5.856, 1.743, 7.626], [4.14, 4.741, 11.138], [8.346, 4.826, 5.396], [6.43, 4.367, 19.308], [3.36, 5.396, 22.793], [10.359, 0.145, 22.79], [8.614, 3.921, 20.53], [6.859, 7.923, 22.603], [3.503, 4.213, 19.069], [1.863, 4.788, 17.093], [5.118, 5.694, 18.299], [5.115, 6.658, 20.951], [1.586, 1.554, 20.908], [2.55, 9.797, 17.089], [10.36, 3.922, 24.179], [8.404, 9.073, 20.507], [8.608, 2.628, 24.55], [5.847, 10.302, 15.78], [1.609, 1.258, 23.072], [1.401, 1.94, 16.945], [5.109, 7.88, 24.558], [3.36, 3.92, 24.175], [5.648, 6.834, 16.593], [5.111, 1.258, 23.073], [7.098, 6.806, 18.728], [1.621, 7.02, 20.803], [8.641, 1.456, 20.985], [3.358, 2.669, 22.589], [8.763, 0.119, 19.321], [5.049, 1.902, 20.857], [1.613, 5.068, 24.609], [3.359, 0.142, 22.787], [8.609, 6.514, 23.09], [1.609, 2.628, 24.543], [9.526, 9.474, 14.617], [1.562, 5.409, 18.981], [8.61, 10.325, 24.606], [10.36, 5.398, 22.797], [6.839, 7.742, 20.495], [10.358, 9.178, 24.185], [1.618, 0.259, 18.488], [10.273, 6.598, 18.882], [5.11, 2.627, 24.545], [10.352, 2.673, 22.592], [8.552, 5.275, 19.005], [5.11, 5.067, 24.608], [10.232, 7.892, 20.435], [10.35, 7.925, 22.604], [8.607, 7.882, 24.565], [0.154, 9.48, 19.296], [6.858, 2.671, 22.59], [8.297, 4.666, 17.077], [8.609, 1.261, 23.075], [6.911, 2.724, 20.413], [5.112, 6.51, 23.086], [6.861, 3.92, 24.178], [7.087, 1.39, 18.923], [8.362, 10.022, 17.498], [1.536, 4.136, 20.632], [3.509, 7.986, 20.398], [3.36, 9.176, 24.182], [6.862, 5.396, 22.795], [1.611, 10.323, 24.604], [10.382, 2.854, 20.466], [5.108, 10.323, 24.604], [1.607, 7.882, 24.557], [8.611, 5.069, 24.61], [3.062, 3.149, 17.204], [3.173, 2.786, 20.524], [6.86, 9.176, 24.184], [10.366, 4.075, 18.754], [1.61, 6.511, 23.087], [6.86, 0.143, 22.79], [3.357, 7.921, 22.601], [8.624, 6.589, 20.93], [9.542, 2.549, 16.837], [5.413, 8.935, 19.794], [0.726, 7.401, 14.06], [0.066, 4.843, 13.635], [4.947, 0.119, 18.214], [4.796, 1.128, 13.625], [6.459, 2.689, 12.469], [2.9, 9.72, 19.74], [2.686, 8.394, 15.151], [9.909, 2.706, 14.564], [3.197, 1.713, 18.754], [6.675, 2.312, 14.989], [8.656, 7.027, 14.342], [10.258, 1.45, 18.939], [10.43, 0.771, 13.27], [6.526, 4.847, 15.312], [7.469, 8.478, 16.097], [4.795, 4.345, 16.876], [3.368, 6.78, 18.767]]}, "structure_after_r2SCAN": {"cell_angstrom": [10.5, 10.5, 30.0], "elements": "O Si Si Si O O O Si O O O Si Si O Si O Si Si Si O Si O O Si O O O Si Si O O O O O Si O O Si O O Si O O O O Si O O Si O O O O Si O Si O O O Si Si O O Si O O O O O O O O O O O O O O O Hf O O O Hf O O O Hf O O Hf O Hf O O O O Hf O O O Hf O O Hf O O Hf Hf Hf O O O Hf O Hf O O O O O Hf Hf Hf Hf O O O Hf Hf O O Hf O O O Hf Hf Hf O Hf O O O Ac O O Ac Ac O Sr O Sr O O O O O Ac Ac Ac O O", "tags": "0011110000011011100100011010011000111010011111001101010011111000110111101221211111121212122121112112222112212112212122121212211112221222112122211111111111111111111", "positions_angstrom": [[3.377, 3.662, 6.067], [4.443, 4.417, 7.051], [7.238, 6.653, 9.162], [3.878, 10.538, 12.775], [6.637, 7.373, 12.315], [9.188, 6.281, 11.553], [4.053, 10.207, 8.515], [3.452, 9.07, 7.512], [10.32, 10.194, 5.88], [0.429, 7.787, 7.164], [9.6, 4.135, 7.378], [5.144, 7.968, 12.097], [4.734, 10.012, 10.001], [0.727, 4.237, 5.423], [4.942, 1.646, 14.986], [3.859, 0.24, 11.147], [9.596, 7.701, 10.767], [1.226, 7.245, 8.512], [0.24, 4.218, 8.497], [4.663, 4.341, 13.132], [5.361, 7.169, 6.995], [0.87, 9.965, 8.335], [9.397, 2.346, 5.39], [9.498, 8.236, 13.75], [0.611, 1.204, 10.313], [4.699, 8.564, 6.608], [7.674, 2.172, 9.952], [9.644, 3.925, 5.791], [10.428, 0.563, 9.01], [2.143, 5.275, 13.169], [9.032, 10.397, 9.585], [4.219, 6.012, 6.928], [7.773, 5.666, 8.023], [6.551, 6.678, 6.003], [1.019, 2.712, 10.809], [5.23, 2.776, 10.461], [10.487, 3.7, 9.99], [0.819, 9.331, 6.835], [3.624, 2.182, 15.767], [2.749, 7.837, 8.35], [1.814, 3.294, 6.27], [8.331, 7.751, 9.699], [2.463, 10.263, 13.428], [4.933, 9.257, 13.085], [7.55, 4.896, 12.932], [3.567, 5.293, 12.484], [6.019, 4.172, 6.658], [0.948, 5.666, 8.608], [7.945, 0.639, 10.523], [6.26, 0.263, 10.03], [9.992, 1.498, 7.757], [9.586, 8.664, 12.08], [1.41, 1.772, 5.859], [3.89, 3.677, 10.101], [2.364, 9.515, 6.384], [7.235, 5.285, 6.513], [4.099, 6.88, 12.664], [2.568, 2.833, 10.404], [0.482, 7.747, 9.927], [7.558, 6.06, 11.872], [6.168, 2.034, 9.3], [4.112, 3.984, 8.575], [5.928, 7.349, 8.523], [10.37, 1.303, 6.176], [6.882, 5.7, 10.433], [0.758, 2.889, 12.357], [1.483, 3.366, 7.868], [8.204, 0.694, 12.066], [4.929, 8.502, 10.581], [5.735, 1.851, 7.859], [3.694, 5.059, 10.883], [8.346, 4.826, 5.396], [5.615, 4.827, 18.824], [2.579, 5.848, 22.258], [9.578, 0.597, 22.254], [7.845, 4.352, 20.004], [6.077, 8.376, 22.067], [2.673, 4.627, 18.469], [1.022, 5.135, 16.447], [4.29, 6.108, 17.733], [4.315, 7.052, 20.412], [0.819, 2.02, 20.442], [1.712, 10.064, 16.503], [9.578, 4.374, 23.643], [7.6, 9.474, 19.898], [7.827, 3.081, 24.015], [5.268, 10.703, 15.689], [0.828, 1.711, 22.537], [0.701, 2.198, 16.132], [4.327, 8.333, 24.023], [2.579, 4.373, 23.64], [4.741, 7.312, 16.111], [4.33, 1.71, 22.537], [6.377, 7.28, 18.167], [0.832, 7.449, 20.296], [7.9, 1.896, 20.469], [2.577, 3.122, 22.054], [8.102, 0.577, 18.842], [4.262, 2.324, 20.27], [0.832, 5.521, 24.074], [2.578, 0.595, 22.251], [7.828, 6.966, 22.554], [0.827, 3.08, 24.008], [9.104, 9.628, 14.496], [0.762, 5.789, 18.363], [7.828, 10.777, 24.071], [9.579, 5.85, 22.262], [6.052, 8.127, 19.952], [9.577, 9.63, 23.65], [0.845, 0.601, 17.825], [9.505, 7.04, 18.328], [4.328, 3.079, 24.009], [9.571, 3.126, 22.056], [7.79, 5.71, 18.477], [4.329, 5.52, 24.073], [9.46, 8.297, 19.899], [9.569, 8.377, 22.068], [7.825, 8.334, 24.029], [-0.593, 9.906, 18.832], [6.077, 3.124, 22.055], [7.471, 5.064, 16.653], [7.828, 1.714, 22.54], [6.144, 3.204, 19.891], [4.33, 6.962, 22.551], [6.08, 4.373, 23.642], [6.404, 1.88, 18.417], [7.848, 10.668, 16.952], [0.771, 4.588, 20.078], [2.706, 8.4, 19.844], [2.578, 9.629, 23.646], [6.08, 5.849, 22.259], [0.829, 10.776, 24.068], [9.629, 3.299, 19.927], [4.327, 10.776, 24.069], [0.825, 8.334, 24.021], [7.83, 5.522, 24.075], [2.282, 3.502, 16.595], [2.37, 3.226, 19.973], [6.078, 9.628, 23.649], [9.589, 4.519, 18.236], [0.828, 6.963, 22.551], [6.079, 0.596, 22.254], [2.576, 8.374, 22.066], [7.85, 7.011, 20.417], [8.445, 2.812, 16.341], [4.604, 9.345, 19.377], [0.42, 7.566, 14.094], [-0.134, 5.036, 13.696], [4.222, 0.649, 17.93], [4.673, 1.333, 13.378], [6.786, 2.687, 12.581], [2.122, 10.138, 19.176], [2.546, 8.252, 15.064], [9.095, 2.885, 14.15], [2.268, 2.155, 18.2], [6.177, 2.684, 15.024], [8.343, 7.198, 14.254], [9.594, 1.904, 18.418], [10.619, 0.955, 13.722], [5.894, 5.377, 14.834], [6.99, 8.899, 15.696], [3.972, 4.788, 16.314], [2.54, 7.206, 18.192]]}, "run_times": ["melt and quench of 2 cells with the learned potential PET-MAD, 64 runs (163 atoms): 2,123 to 6,211 s each on 4 vCPUs (AMD EPYC, Intel Xeon).", "r²SCAN relaxation, 128 runs (163 atoms): 343 to 2,501 s each on 16 vCPUs (AMD EPYC, Intel Xeon).", "HSE06 single point, 4 runs (163 atoms): 776 to 2,224 s each on 16 vCPUs (AMD EPYC, Intel Xeon)."]}